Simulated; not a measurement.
{"formula": "ZrSi", "space_group": "Pnma", "property": "phonon spectrum", "method": {"name": "harmonic phonons by finite displacements in r²SCAN", "program": "The DFT code for the forces and phonopy 4.13 for the interpolation, with our own scripts for the force constants and sums", "known_error": "In our tests on crystals that r²SCAN makes metals without moments, the entropy at 298 K was typically 2% from the measured one and at worst 13% too low (13 crystals), the highest optical frequency at Γ, without any longitudinal shift, typically 4% and at worst 14% (14), and the zone's boundary wasn't tested."}, "notes": ["The force constants are from frozen waves at 9 distinct wavevectors, on a superlattice that is at least 13 Å across.", "The electrons are smeared by 0.15 eV, which weakens any anomaly that comes from the Fermi surface.", "The sums over the modes are given whether or not the crystal survives to each temperature, and leave out anharmonicity, thermal expansion and the electrons' part.", "The k-points can move a metal's low modes far: in our tests a denser mesh raised one by half in one metal, and made a large imaginary one real in another.", "An instability that the Fermi surface causes between the calculated wavevectors could be missed, as could a weak one to a uniform strain.", "The Debye temperature is that of a Debye spectrum with the same mean frequency, and can lie far from the usual one, which rests on the sound waves.", "The dispersion's lines are in the reciprocal axes of the conventional cell, and run from Γ up to the wave that doubles the primitive cell. A point with * is interpolated, which is least sure for the lowest branches, and can make a real mode imaginary.", "Wavevectors q are in the reciprocal axes of the conventional cell."], "structure": {"cell": {"a": 7.006, "b": 3.794, "c": 5.317}, "sites": [["Zr", "4c", 0.1755, 0.25, 0.125], ["Si", "4c", 0.0428, 0.25, 0.637]], "relaxed_in": "r²SCAN", "starting_structure": "a calculated one from the Materials Project"}, "values": {"has_imaginary_modes": false, "highest_frequency_cm-1": 405, "optical_frequencies_at_gamma_cm-1": [152, 153, 154, 174, 180, 183, 187, 193, 202, 282, 295, 295, 320, 320, 337, 348, 349, 359, 366, 386, 396], "frequencies_at_zone_boundary_cm-1": {"q = (1/2, 0, 0)": [96, 96, 114, 114, 137, 137, 174, 174, 174, 174, 189, 189, 297, 297, 307, 307, 332, 332, 351, 351, 367, 367, 395, 395], "q = (0, 0, 1/2)": [114, 114, 122, 122, 172, 172, 182, 182, 187, 187, 192, 192, 285, 285, 300, 300, 324, 324, 345, 345, 366, 366, 395, 395], "q = (1/2, 0, 1/2)": [127, 127, 149, 149, 152, 152, 155, 155, 195, 195, 199, 199, 285, 285, 310, 310, 327, 327, 343, 343, 367, 367, 393, 393], "q = (0, 1/2, 0)": [149, 149, 158, 158, 163, 163, 176, 176, 197, 197, 200, 200, 287, 287, 305, 305, 321, 321, 351, 351, 395, 395, 396, 396], "q = (0, 1/2, 1/2)": [153, 153, 167, 167, 170, 170, 185, 185, 200, 200, 200, 200, 286, 286, 297, 297, 318, 318, 350, 350, 396, 396, 397, 397], "q = (1/2, 1/2, 0)": [154, 154, 154, 154, 171, 171, 171, 171, 198, 198, 198, 198, 298, 298, 298, 298, 336, 336, 336, 336, 398, 398, 398, 398], "q = (1/2, 1/2, 1/2)": [172, 172, 172, 172, 177, 177, 177, 177, 195, 195, 195, 195, 290, 290, 290, 290, 335, 335, 335, 335, 396, 396, 396, 396]}, "dispersion_cm-1": {"(ζ, 0, 0)": {"ζ = 0": [0, 0, 0, 152, 153, 154, 174, 180, 183, 187, 193, 202, 282, 295, 295, 320, 320, 337, 348, 349, 359, 366, 386, 396], "ζ = 1/8*": [24, 31, 39, 144, 155, 158, 172, 172, 185, 187, 192, 200, 285, 295, 296, 319, 321, 337, 349, 350, 360, 367, 387, 396], "ζ = 1/4*": [49, 61, 76, 132, 157, 160, 163, 166, 184, 187, 190, 194, 292, 296, 296, 317, 324, 336, 350, 350, 362, 367, 389, 396], "ζ = 3/8*": [73, 89, 109, 116, 137, 155, 167, 168, 180, 181, 189, 190, 297, 297, 300, 313, 328, 334, 351, 351, 365, 368, 392, 396], "ζ = 1/2": [96, 96, 114, 114, 137, 137, 174, 174, 174, 174, 189, 189, 297, 297, 307, 307, 332, 332, 351, 351, 367, 367, 395, 395]}, "(0, ζ, 0)": {"ζ = 0": [0, 0, 0, 152, 153, 154, 174, 180, 183, 187, 193, 202, 282, 295, 295, 320, 320, 337, 348, 349, 359, 366, 386, 396], "ζ = 1/8*": [47, 54, 71, 152, 156, 166, 169, 175, 181, 187, 196, 197, 290, 292, 296, 314, 320, 339, 347, 348, 362, 367, 390, 397], "ζ = 1/4*": [91, 103, 134, 160, 162, 164, 166, 174, 184, 184, 190, 204, 286, 297, 303, 303, 317, 341, 343, 349, 371, 372, 398, 401], "ζ = 3/8*": [128, 142, 154, 159, 165, 166, 177, 179, 182, 182, 198, 208, 284, 293, 299, 307, 316, 331, 347, 351, 382, 384, 400, 403], "ζ = 1/2": [149, 149, 158, 158, 163, 163, 176, 176, 197, 197, 200, 200, 287, 287, 305, 305, 321, 321, 351, 351, 395, 395, 396, 396]}, "(0, 0, ζ)": {"ζ = 0": [0, 0, 0, 152, 153, 154, 174, 180, 183, 187, 193, 202, 282, 295, 295, 320, 320, 337, 348, 349, 359, 366, 386, 396], "ζ = 1/8*": [29, 34, 57, 152, 154, 157, 175, 181, 183, 183, 193, 202, 283, 294, 295, 319, 320, 336, 348, 349, 360, 366, 387, 396], "ζ = 1/4*": [59, 67, 109, 147, 158, 166, 174, 179, 181, 182, 192, 202, 287, 290, 294, 315, 320, 332, 346, 348, 362, 366, 389, 397], "ζ = 3/8*": [88, 97, 134, 138, 164, 171, 172, 181, 183, 185, 191, 201, 285, 290, 293, 308, 321, 328, 345, 346, 365, 366, 393, 396], "ζ = 1/2": [114, 114, 122, 122, 172, 172, 182, 182, 187, 187, 192, 192, 285, 285, 300, 300, 324, 324, 345, 345, 366, 366, 395, 395]}}, "density_of_states": {"bin_width_cm-1": 25, "percent_of_modes": [0, 0, 1, 1, 3, 6, 17, 20, 2, 0, 0, 10, 9, 13, 5, 9, 3]}, "mean_frequency_cm-1": 253, "mean_frequency_by_element_cm-1": {"Zr": 183, "Si": 322}, "debye_temperature_of_the_mean_frequency_K": 485, "widest_gap_cm-1": 73, "branch_groups": [{"branches": 12, "range_cm-1": [0, 208], "kinetic_energy_percent": {"Zr": 90, "Si": 10}}, {"branches": 8, "range_cm-1": [281, 351], "kinetic_energy_percent": {"Si": 88, "Zr": 12}}, {"branches": 4, "range_cm-1": [359, 405], "kinetic_energy_percent": {"Si": 95}}], "zero_point_energy_meV_per_atom": 47.0, "vibrational_free_energy_meV_per_atom": {"50 K": 47, "100 K": 45, "200 K": 35, "298 K": 15, "600 K": -87, "1000 K": -280}, "vibrational_entropy_J_per_K_mol_atoms": {"50 K": 0.9, "100 K": 5.2, "200 K": 15.5, "298 K": 23.6, "600 K": 39.8, "1000 K": 52.3}, "isochoric_heat_capacity_J_per_K_mol_atoms": {"50 K": 2.8, "100 K": 10.3, "200 K": 18.8, "298 K": 21.8, "600 K": 24.1, "1000 K": 24.6}, "isochoric_specific_heat_at_298_K_J_per_g_K": 0.366, "mean_on_site_force_constant_N_per_m": {"Zr": 198, "Si": 179}, "rms_displacement_along_one_axis_at_298_K_Å": {"Zr": 0.058, "Si": 0.064}, "rms_displacement_along_one_axis_at_0_K_Å": {"Zr": 0.033, "Si": 0.045}, "rms_displacement_by_axis_at_298_K_Å": {"Zr": {"a": 0.059, "b": 0.059, "c": 0.057}, "Si": {"a": 0.066, "b": 0.062, "c": 0.065}}}, "ground_state": {"method": "r²SCAN", "program": "dft", "energy_above_hull_meV_per_atom": 0, "magnetic_order": "none"}, "notes_on_the_results": {"notes": ["The zone's boundary is listed only where a wave doubles the cell. The softest mode there has 77% of its kinetic energy on Zr and 23% on Si, and moves the atoms mostly along c."]}, "run_times": {"this_property": ["r²SCAN single point (8 atoms, 720 k-points): 13 s on 4 vCPUs (AMD EPYC).", "r²SCAN single point, 44 runs: from 16 s (8 atoms, 720 k-points) to 1.9 min (32 atoms, 180 k-points) on 16 vCPUs, summing to 36 min.", "phonopy, phonon spectrum and thermal properties from given force constants (8 atoms): 1 s on 4 vCPUs (AMD EPYC).", "phonopy, phonon density of states from given force constants (8 atoms): 1 s on 4 vCPUs (AMD EPYC).", "phonopy, phonon dispersion from given force constants (8 atoms): 2 s on 4 vCPUs (AMD EPYC).", "Together these used 9.6 vCPU-hours."]}}